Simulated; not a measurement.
{"formula": "Sc2HfIr3", "space_group": "P4/mmm", "property": "plasma frequency and Fermi velocity", "method": {"name": "r²SCAN", "program": "The DFT code and BoltzTraP2 26.3.1", "known_error": "In our tests on 28 metals, its plasma frequencies missed the measured ones by 13% in the median and were mostly too high, most of all in the magnets Fe and FeSn, at 1.7 and 2.6 times the measured."}, "notes": ["BoltzTraP2 interpolated the bands from 3234 irreducible k-points. The sums over the Fermi surface are at 300 K, without spin–orbit coupling. The plasma frequency is Drude's, unscreened. All electrons are taken to have one mean free path λ, which isn't calculated. Correlations that make electrons heavier are left out."], "caution": "The crystal's structure or ground state is in some doubt; see the notes after the results.", "values": {"plasma_frequency_eV": 5.11, "rms_fermi_velocity_1e5_m_per_s": 7.29, "resistivity_times_mean_free_path_1e-16_ohm_m2": 14.6, "lowest_plasma_frequency_eV": 3.08, "highest_plasma_frequency_eV": 7.69, "resistivity_times_mean_free_path_along_best_axis_1e-16_ohm_m2": 6.86, "resistivity_times_mean_free_path_along_worst_axis_1e-16_ohm_m2": 33.6}, "structure": {"cell": {"a": 3.14, "c": 10.3}, "sites": [["Sc", "2g", 0, 0, 0.3379], ["Hf", "1a", 0, 0, 0], ["Ir", "1d", 0.5, 0.5, 0.5], ["Ir", "2h", 0.5, 0.5, 0.164]], "relaxed_in": "r²SCAN", "starting_structure": "a calculated one from the Alexandria database"}, "ground_state": {"method": "r²SCAN", "program": "dft", "energy_above_hull_meV_per_atom": 17, "magnetic_order": "none"}, "notes_on_the_results": {"notes": ["The plasma frequency is 3.08 eV in the ab plane and 7.69 along c, with a root mean square of 5.11. On their own k-mesh, these sums have 0.32 states per eV and atom at the Fermi level.", "The resistivity times λ is 33.6 × 10⁻¹⁶ Ω m² in the ab plane and 6.86 along c, with a harmonic mean of 14.6.", "The remaining notes are on the crystal's structure and ground state.", "Another structure of this formula, one from Alexandria in space group Cmmm, lies 6 meV per atom below the crystal."]}, "run_times": {"this_property": ["r²SCAN single point with band energies, 6 runs (6 atoms, 486 k-points): from 10 s (bands at 84 k-points) to 24 s (bands at 320 k-points) on 4 vCPUs (AMD EPYC), summing to 1.7 min.", "r²SCAN single point with band energies, 4 runs (6 atoms, 486 k-points): from 9 s (bands at 462 k-points) to 18 s (bands at 1,617 k-points) on 16 vCPUs (AMD EPYC), summing to 59 s.", "BoltzTraP2, band interpolation and Boltzmann transport, 4 runs (6 atoms): from 12 s (7 bands, 84 irreducible k-points) to 21 s (8 bands, 1,200 irreducible k-points) on 4 vCPUs (AMD EPYC), summing to 66 s.", "BoltzTraP2, band interpolation and Boltzmann transport (6 atoms, 8 bands, 3,234 irreducible k-points): 55 s on 32 vCPUs (AMD EPYC).", "Together these used 56 vCPU-minutes."]}}